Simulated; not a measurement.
{"formula": "TlBi4F13", "space_group": "I-4", "property": "relaxed structure and formation energy", "method": {"name": "r²SCAN", "program": "dft", "known_error": "On oxides and halides in our tests, it missed measured formation enthalpies by 0.07 eV per atom and volumes by 1% on average. Its competing phases and elements may have used any of our builds. Put on one zero, their energies agreed within 0.13 meV per atom in nine of ten, but about one magnetic run in fifty ended in another state."}, "notes": ["A learned potential took the relaxation's first steps, and DFT finished it. No distortion of lower symmetry was looked for, except any that an order of spins or orbitals brings, so the crystal may be unstable against one.", "The values with spin–orbit coupling rest on a further run, with no atom moved. All the others leave it out. In our tests on four compounds of Pb, formation energies lay 0.12 eV per atom below measured enthalpies on average without the coupling, and 0.03 below with it.", "The hull is built from a list of measured and predicted phases of these elements, in the same method. Most of those were relaxed by a learned potential and then loosely by DFT, which in a few left the potential's cell as it was.", "Without spin–orbit coupling, which lowers free atoms of Tl, Pb, Bi and Po, the cohesive energy is too high.", "A label such as F1 counts that element's sites, in the structure's order.", "The formation energy is relative to hcp Tl, rhombohedral Bi and F₂ molecules.", "Our list of phases has no other structure of this formula, so none was compared.", "Without spin–orbit coupling, the gap in r²SCAN of a compound of Pb, Bi or Po can be far wider than the real one, as it is in PbTe and Bi₂Te₃.", "With spin–orbit coupling a gap in r²SCAN is usually too narrow, so it needn't be nearer the real one than the gap without."], "structure": {"cell": {"a": 9.178, "c": 6.382}, "sites": [["Tl", "2a", 0, 0, 0], ["Bi", "8g", 0.0513, 0.3023, 0.5053], ["F", "2c", 0, 0.5, 0.25], ["F", "8g", 0.0616, 0.3591, 0.8917], ["F", "8g", 0.0896, 0.8555, 0.6619], ["F", "8g", 0.1187, 0.7599, 0.2797]], "relaxed_in": "r²SCAN", "before_relaxation": {"source": "a guess, made by putting other elements into another crystal's structure, and relaxing or resizing it with learned potentials", "space_group": "I-4", "cell": {"a": 9.236, "c": 6.287}, "sites": [["Tl", "2a", 0, 0, 0], ["Bi", "8g", 0.0525, 0.3028, 0.505], ["F", "2c", 0, 0.5, 0.25], ["F", "8g", 0.0609, 0.3592, 0.8936], ["F", "8g", 0.0917, 0.8527, 0.6631], ["F", "8g", 0.1167, 0.7596, 0.2732]]}}, "values": {"formation_energy_eV_per_atom": -2.543, "energy_above_hull_meV_per_atom": 0, "cohesive_energy_eV_per_atom": 3.8, "band_gap_eV": 4.9, "gap_is_direct": false, "least_direct_gap_eV": 4.93, "density_g_per_cm3": 7.95, "volume_Å3_per_atom": 14.93, "magnetic_order": "none", "formation_energy_with_spin_orbit_eV_per_atom": -2.401, "band_gap_with_spin_orbit_eV": 4.03, "least_direct_gap_with_spin_orbit_eV": 4.09, "dimensions_of_bonding": 3, "is_polar": false, "nearest_neighbours_Å": {"Bi–F": 2.18, "Tl–F": 2.66}, "neighbours": {"Tl": "8 F (4 at 2.66 and 4 at 3.04 Å) [4 more F at 3.41 Å]", "Bi": "9 F at 2.18 to 2.78 Å", "F1": "4 Bi at 2.48 Å", "F2": "3 Bi (1 at 2.26, 1 at 2.52 and 1 at 2.60 Å)", "F3": "2 Bi at 2.18 and 2.38 Å (121° apart) and 1 Tl at 2.66 Å", "F4": "3 Bi (1 at 2.20, 1 at 2.74 and 1 at 2.78 Å) and 1 Tl at 3.04 Å"}, "shortest_distances_of_other_pairs_Å": {"Bi–Bi": 3.75}, "lowest_mixture_of_other_formulas": [{"formula": "TlBi3F10", "space_group": "Fm-3m", "share_of_atoms": 0.778, "formation_energy_eV_per_atom": -2.524, "structure_is_from": "the Materials Project"}, {"formula": "BiF3", "space_group": "Pnma", "share_of_atoms": 0.222, "formation_energy_eV_per_atom": -2.612, "structure_is_from": "the Materials Project"}], "energy_above_that_mixture_meV_per_atom": 0}, "notes_on_the_results": {"notes": ["Through its 8 F, Tl shares edges with 8 Bi, and corners with 4 Bi. Through its 9 F, Bi shares a face with 1 Bi, edges with 2 Tl and 6 Bi, and corners with 1 Tl and 2 Bi.", "The relaxed crystal is itself among the listed phases, one built by analogy with a form of TlSb₄F₁₃.", "No moments survive from a start with parallel spins.", "The band gap is indirect, from Γ to a point near k = (0.15, 0.01, 0.55). The least direct gap lies at the zone-boundary point k = (0.5, 0, 0.5). Here k is in the reciprocal axes of the conventional cell."]}, "run_times": {"relaxation_and_ground_state": ["The learned potential PET-MAD, first guess at the structure, which DFT may not use (18 atoms): 11 s on 4 vCPUs (AMD EPYC).", "r²SCAN single point, 2 runs (18 atoms): 10 s (3×3×3 k-mesh) and 25 s (32 k-points, spin-polarised) on 4 vCPUs (Intel Xeon).", "r²SCAN relaxation (18 atoms, 32 k-points, 7 steps): 37 s on 4 vCPUs (Intel Xeon).", "r²SCAN relaxation (18 atoms, 160 k-points, 2 steps): 16 s on 16 vCPUs (Intel Xeon).", "r²SCAN single point with band energies (18 atoms, 32 k-points, bands at 43 k-points): 10 s on 16 vCPUs (Intel Xeon).", "r²SCAN single point with band energies (18 atoms, 32 k-points, bands at 17 k-points): 25 s on 4 vCPUs (Intel Xeon).", "r²SCAN+SOC single point with band energies, 2 runs (18 atoms, 3×3×3 k-mesh): 16 s (with a search for the band edges over many further k-points) and 17 s (bands at 9 k-points) on 16 vCPUs (Intel Xeon).", "Together these used 23 vCPU-minutes."]}}